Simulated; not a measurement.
{"formula": "LaY6In", "space_group": "P4/mmm", "property": "orbital make-up of the electronic states", "method": {"name": "r²SCAN, with Löwdin's projections of the states", "program": "our DFT code", "known_error": "In our tests on 61 crystals, our DFT code and VASP agreed within 0.05 eV on a centre and 1 point on a share nine times in ten, but another choice of orbitals often changes a share by 10 to 60% of itself, and typically moves a centre by 0.1 eV, or by 0.3 for an early metal's d and 0.7 for a metal's p."}, "notes": ["Our DFT code projects the states on free atoms' orbitals, made orthogonal by Löwdin's method, and our own script averages over energy, so counts and shares are approximate.", "A shell's centre is the mean energy of the middle 80% of its filled states, over all its element's atoms, and its marks are the means around their 10% and 90% points. Its count includes its share of the bonds, so a formally empty shell has one too.", "Energies are from the Fermi level, and states are counted down to −12 eV, or −17 for La 5d, Y 4d, In 5s and In 5p. A shell may have gaps between its marks, so its centre is a mean and needn't be a level. Weight in a distant band can pull a mark far out, and the centre too.", "Densities of states are of both spins, and are converged to about 5%, except beside narrow peaks and in dips. Those at the Fermi level are averaged over about 0.1 eV, so beside a steep edge they take in its tail.", "The rest of the states lies in shells that aren't named, such as most elements' outer s, or in no orbital, as between the atoms. Most metals' empty p shells aren't projected on, so their neighbours' counts and shares take in part of that weight.", "The d shells of La and Y are wide enough to take in part of the neighbours' states, so their weight in the filled states and at the Fermi level can be too high.", "The f shell of La is empty in the free atom, so its count is mixed in from other states, and its weight in the filled states and at the Fermi level depends much on the projection.", "These states are calculated without spin–orbit coupling, which would split In 5p.", "The remaining notes are on the crystal's structure and ground state.", "r²SCAN can give a metal moments that are too large, or that the real one lacks, and can choose the wrong order."], "caution": "The crystal's structure or ground state is in some doubt; see the notes after the results.", "values": {"filled_shells": {"La 5d": {"electrons_per_atom": 2.7, "centre_eV": -0.95, "lower_mark_eV": -2.1, "upper_mark_eV": -0.3}, "La 4f": {"electrons_per_atom": 0.1, "centre_eV": -0.55, "lower_mark_eV": -1.4, "upper_mark_eV": -0.1}, "Y 4d": {"electrons_per_atom": 2.0, "centre_eV": -1.01, "lower_mark_eV": -2.7, "upper_mark_eV": -0.2}, "In 5s": {"electrons_per_atom": 1.2, "centre_eV": -5.54, "lower_mark_eV": -6.1, "upper_mark_eV": -3.8}, "In 5p": {"electrons_per_atom": 2.6, "centre_eV": -1.62, "lower_mark_eV": -3.0, "upper_mark_eV": -0.5}}, "states_at_the_fermi_level_per_eV_per_atom": 0.72, "mean_states_per_eV_per_atom_in_ranges_from_the_fermi_level": {"−1.5 to 0 eV": 1.17, "−0.3 to 0 eV": 0.96, "0 to 0.3 eV": 0.75, "0 to 1.5 eV": 1.27}, "shares_at_the_fermi_level_percent": {"Y 4d": 73, "La 5d": 11, "In 5p": 3, "La 4f": 1, "the rest": 11}, "states_at_the_fermi_level_per_eV_per_atom_of_its_element": {"La 5d": 0.66, "La 4f": 0.08, "Y 4d": 0.7, "In 5s": 0.008, "In 5p": 0.18}}, "structure": {"cell": {"a": 5.048, "c": 9.992}, "sites": [["La", "1a", 0, 0, 0], ["Y", "1c", 0.5, 0.5, 0], ["Y", "1d", 0.5, 0.5, 0.5], ["Y", "4i", 0, 0.5, 0.2602], ["In", "1b", 0, 0, 0.5]], "relaxed_in": "r²SCAN", "starting_structure": "a calculated one from the Alexandria database"}, "ground_state": {"method": "r²SCAN", "program": "our DFT code", "energy_above_hull_meV_per_atom": 81, "magnetic_order": "ferrimagnetic", "kind_of_order_is_decided_in_this_method": false}, "notes_on_the_results": {"notes": ["Within 1.5 eV of the Fermi level the density of states, per eV and atom and averaged over about 0.1 eV, is highest (1.53) at +1.40 eV. Within 1.5 eV of the Fermi level it is lowest (0.60) at the lower end of that range.", "The remaining notes are on the crystal's structure and ground state.", "The magnetic order is undecided, since the lowest states are too close to rank with confidence.", "In its magnetic order, a distortion shifts atoms by up to 0.04 Å, which is averaged out in the structure that is given."]}, "run_times": {"this_property": ["Our DFT code, r²SCAN single point with density of states (8 atoms, 196 k-points, 1,183-point k-mesh for the density of states, spin-polarised): 66 s on 16 vCPUs (AMD EPYC)."]}}